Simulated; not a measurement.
{"step": "SiH3OC(CH3)(CHC(CH3)(O))* → SiH2OC(CH3)(CHC(CH3)(O))* + H*", "face": "PtSi(011)", "about": "Part of a network of reactions for the thermal atomic layer deposition of PtSi on itself. The slab was cut from the crystal at rev-vdW-DF2's lattice (a = 5.657, b = 3.626, c = 5.967 Å), and is 8.2 Å thick, with its lowest 50% of atoms held and Si outermost. In rev-vdW-DF2 it had the lowest surface energy of 37 endings of 9 low-index faces that aren't polar, each in its smallest cell, at chemical potentials midway between those of the film's equilibria with its two neighbouring solids. In rev-vdW-DF2's tests of this slab with Cl, CO and an adatom, a finer k-mesh than the energies' moved an energy of adsorption by up to 0.02 eV (1.4%), and more held layers by 0.11 eV (9.7%), where the percentages are of those energies' mean size.", "method": "Plane-wave PAW DFT in our DFT code. rev-vdW-DF2 made the structures and vibrations, from starts that learned potentials proposed, and r²SCAN+rVV10, optB88-vdW and RPBE are single points on those structures. optB88-vdW is close kin to rev-vdW-DF2, so their agreement shows little, and RPBE has no dispersion, so it binds large fragments too weakly. A star marks what is adsorbed. Each fragment is alone in its cell on a clean face, where a film that grows is crowded and rough. Energies are electronic, with no zero-point energy unless they say so. The slab is Pt48Si48, with its lowest 48 atoms held, in a cell of 1.58 nm² by 25 Å, with a dipole correction. Its k-mesh is 2×2 shifted for structures and 2×2 shifted for energies, which are extrapolated from a Gaussian smearing of 0.2 eV. Each energy had a search for lower electronic states. rev-vdW-DF2's also tested for a magnet, and the other methods have spin only where it found one. Wavenumbers are with the slab held still, so by the reduced mass the stretch of a bond to one of its atoms is too low, by up to about half where that atom is much the lighter. Reactants and products are each at their lowest found, and apart, from runs that aren't among those timed here. For a metal complex that any cycle doses, a whole silane, H2, O2, O3 and N2O, that is only among the forms in which it lands from the gas. Free molecules and solids were relaxed in rev-vdW-DF2 too, in cells and meshes of their own, and each method has one cutoff for them and the slab. Atoms count as bonded within 1.22 times the sum of their covalent radii plus 0.1 Å, and hollows of different stacking aren't told apart.", "search": "The learned potential PET-MAD began 18 scans and 40 guesses with the bonds half made, and refined the lowest, which it also tried at 24 other places. Another learned potential climbed from 32 copies of the lowest tops. DFT tried 4 of the lowest paths, and a lower one may exist. Moves between sites and conformers are taken to be faster than the step. One calculator jumped between all these structures, which is the likely cause of any warning on its trajectory's energy.", "known_errors": ["Against 15 barriers of small molecules on Ru, Rh, Ir and NiAl, derived from measurements (three are those of functionals that match molecular beams, one of them RPBE), the mean absolute error was 0.41 eV (46% of the mean size) in rev-vdW-DF2, 0.50 (55%) in r²SCAN+rVV10, 0.35 (39%) in optB88-vdW and 0.16 (18%) in RPBE. On average rev-vdW-DF2 put the 7 from the gas 0.56 eV (77%) too low, the 5 splittings on the surface 0.29 eV (31%) too low and the 3 recombinations 0.28 eV (22%) too high. In rev-vdW-DF2, 29 differences between them of over 0.2 eV (0.87 on average) were 58% off, and 86% had the right sign. So rev-vdW-DF2 missed our pass mark (0.2 eV and 25%, with differences under 50% off and 85% right in sign). RPBE met it. Trends between faces are barely tested. No measured case had a halogen, a precursor or a large ligand, or was on Mo or a silicide.", "A random 162 steps were searched again on PET-MAD alone, about three times as hard and from another seed. In rev-vdW-DF2 its top was over 0.1 eV lower (about 14% of a typical barrier) in 24, and that much higher in 11. Only 10 of the lower ones were converged saddles that lead to the products, and those were at most 0.5 eV lower.", "As a test of the program alone, VASP made r²SCAN+rVV10 single points on the same structures for 1099 steps of smaller fragments without spin. Its barriers differed from our DFT code's by a mean 0.004 eV (0.6% of their mean size), and by at most 0.03."], "outcome": "The top is a saddle that was converged on DFT's forces, with a negative curvature along its mode. DFT relaxations from its two sides gave the structures before and after it. Those could stop at 0.05 eV/Å, so either may be a shelf and no true minimum.", "top_above_the_reactants_eV": {"rev-vdW-DF2": 0.41, "r²SCAN+rVV10": 0.31, "optB88-vdW": 0.52, "RPBE": 0.42, "range": "0.21 eV, 51% of their mean size (0.21 eV without RPBE)"}, "top_above_the_free_molecule_eV": {"rev-vdW-DF2": -2.1, "r²SCAN+rVV10": -2.63, "optB88-vdW": -2.12, "RPBE": -0.65, "range": "1.98 eV, 106% of their mean size (0.53 eV without RPBE)", "signs": "agree"}, "reaction_energy_eV": {"rev-vdW-DF2": -0.91, "r²SCAN+rVV10": -1.05, "optB88-vdW": -0.81, "RPBE": -0.75, "range": "0.30 eV, 34% of their mean size (0.24 eV without RPBE)", "signs": "agree"}, "rates": {"about": "By transition-state theory, at kT/h over the highest in free energy of the top and the two sides, with no tunnelling, diffusion or count of equivalent paths. Where two fragments meet, a constant is per site, and is to be multiplied by both coverages. The adsorbate's atoms vibrate harmonically on a rigid slab, with imaginary modes and those under 50 cm⁻¹ raised to that, which understates the entropy of what is loosely bound.", "°C": [200, 300, 400], "forward": {"rev-vdW-DF2_zero_point_change_to_the_top_eV": -0.03, "rev-vdW-DF2_prefactor_over_the_top_at_300_°C_per_s": "9.1e+11", "log10_rate_constant_per_s": {"rev-vdW-DF2": [7.9, 8.6, 9.1], "r²SCAN+rVV10": [9.0, 9.5, 9.9], "optB88-vdW": [6.8, 7.7, 8.3], "RPBE": [7.8, 8.5, 9.0], "range": [2.2, 1.8, 1.6], "range_without_RPBE": [2.2, 1.8, 1.6]}}, "backward": {"rev-vdW-DF2_zero_point_change_to_the_top_eV": -0.02, "rev-vdW-DF2_prefactor_over_the_top_at_300_°C_per_s": "1.2e+13", "log10_rate_constant_per_s": {"rev-vdW-DF2": [-0.8, 1.7, 3.4], "r²SCAN+rVV10": [-1.2, 1.3, 3.1], "optB88-vdW": [-0.8, 1.6, 3.4], "RPBE": [0.8, 3.0, 4.5], "range": [2.0, 1.7, 1.4], "range_without_RPBE": [0.4, 0.4, 0.3]}}, "from_the_gas": {"about": "Of an ideal gas that is trapped at every collision, and then either leaves or takes this step, on 15 sites a nm².", "collisions_per_site_and_s_at_10_Pa": [7100.0, 6400.0, 5900.0], "log10_chance_per_collision": {"rev-vdW-DF2": [0.0, 0.0, 0.0], "r²SCAN+rVV10": [0.0, 0.0, 0.0], "optB88-vdW": [0.0, 0.0, 0.0], "RPBE": [-0.5, -1.5, -2.3], "range": [0.5, 1.5, 2.3], "range_without_RPBE": [0.0, 0.0, 0.0]}}}, "in_rev-vdW-DF2": {"apart": {"SiH3OC(CH3)(CHC(CH3)(O))*": "O to 1 Si; C to 1 Si", "SiH2OC(CH3)(CHC(CH3)(O))*": "O to 1 Si; C to 1 Si; Si to 1 Pt", "H*": "H to 1 Si"}, "along_the_path": {"before": {"eV_against_the_top_on_the_structures_mesh": -0.24, "parting_Si15–H16_Å": 1.57, "bonded": "O to 1 Si; C to 1 Si; H to 1 Si"}, "top": {"eV_against_the_top_on_the_structures_mesh": 0.0, "parting_Si15–H16_Å": 1.78, "bonded": "O to 1 Si; C to 1 Si; Si to 1 Si; H to 1 Si"}, "after": {"eV_against_the_top_on_the_structures_mesh": -0.74, "parting_Si15–H16_Å": 3.78, "bonded": "O to 1 Si; C to 1 Si; Si to 1 Si; H to 1 Pt"}}, "at_the_top": {"bonds_to_the_slab_Å": {"O6–Si(s)": [1.67], "C9–Si(s)": [1.96], "Si15–Si(s)": [2.67], "H16–Si(s)": [1.58]}, "own_bonds_Å": {"C1–C5": 1.49, "C5–O6": 1.39, "C5–C7": 1.35, "C7–C9": 1.51, "C9–C10": 1.52, "C9–O14": 1.45, "O14–Si15": 1.64, "Si15–H16": 1.78, "Si15–H17": 1.48, "Si15–H18": 1.49}, "bader_charge_e": -1.56, "bader_charges_e": {"C1": 0.04, "C5": 0.48, "O6": -1.36, "C7": -0.04, "C9": -0.1, "C10": 0.03, "O14": -1.34, "Si15": 2.57}, "work_function_eV": {"clean": 5.07, "with_it": 4.55}, "largest_move_of_a_slab_atom_Å": 0.17, "wavenumbers_cm-1": "167i 49 71 92 126 131 181 195 224 240 249 279 318 346 376 412 482 517 564 593 636 715 745 768 774 818 862 872 930 1002 1017 1019 1039 1077 1141 1159 1300 1354 1361 1411 1420 1423 1435 1610 1678 2168 2205 2917 2941 2976 3010 3037 3038 3074", "structure_Å": "C1 0.00 0.00 2.66; H2 0.58 0.61 3.37; H3 -0.92 -0.36 3.15; H4 -0.28 0.66 1.82; C5 0.84 -1.13 2.15; O6 2.02 -0.69 1.57; C7 0.49 -2.43 2.27; H8 -0.49 -2.59 2.72; C9 1.21 -3.69 1.87; C10 2.65 -3.78 2.38; H11 2.65 -3.74 3.48; H12 3.12 -4.72 2.05; H13 3.24 -2.94 2.00; O14 0.52 -4.83 2.44; Si15 -0.99 -5.45 2.27; H16 -2.09 -6.41 1.27; H17 -0.99 -6.58 3.22; H18 -2.07 -4.44 2.43; Si(s) 2.25 -0.58 -0.08; Si(s) 1.09 -3.84 -0.08; Si(s) -1.43 -6.45 -0.17"}}, "notes": ["SiH3OC(CH3)(CHC(CH3)(O))* is taken as it lands from the gas, with no full bond from its Si to the slab. A form with one may be much lower, and may be the one in which it lands on another face."], "run_times": ["a search for a fragment's poses with the learned potential PET-MAD (114 atoms): 1,141 s on 16 vCPUs (Intel Xeon).", "a search for a step's saddles with the learned potential PET-MAD (114 atoms): 1,415 s on 16 vCPUs (AMD EPYC).", "rev-vdW-DF2 search for a saddle and its ends in our DFT code, with the learned potential PET-MAD choosing the steps, 2 runs (114 atoms): 3,001 to 3,174 s each on 16 vCPUs (Intel Xeon).", "rev-vdW-DF2 relaxation of a slab in our DFT code (96 atoms): 43 s on 16 vCPUs (AMD EPYC).", "rev-vdW-DF2 single point on a slab in our DFT code, with a search for lower electronic states, 3 runs (96 to 114 atoms): 25 to 325 s each on 16 vCPUs (AMD EPYC).", "r²SCAN+rVV10 single point on a slab in our DFT code, with a search for lower electronic states, 2 runs (96 to 114 atoms): 137 to 193 s each on 16 vCPUs (AMD EPYC).", "optB88-vdW single point on a slab in our DFT code, with a search for lower electronic states, 2 runs (96 to 114 atoms): 42 to 55 s each on 16 vCPUs (AMD EPYC).", "RPBE single point on a slab in our DFT code, with a search for lower electronic states, 2 runs (96 to 114 atoms): 25 to 156 s each on 16 vCPUs (AMD EPYC, Intel Xeon).", "searches for saddles and their ends with a learned potential, and not DFT (114 atoms): 41 s on one shared H100.", "rev-vdW-DF2 force constants of an adsorbate by finite differences in our DFT code, 3 runs (114 atoms): 1,216 to 3,618 s each on 16 vCPUs (Intel Xeon)."]}